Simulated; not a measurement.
{"material": "amorphous Zr₄₁Si₃₃Hf₂₆ oxide", "nominal_atomic_percent": {"Hf": 8.67, "O": 66.67, "Si": 11.0, "Zr": 13.67}, "how_its_cells_were_made": "The learned potential PET-MAD-S 1.6 cooled 6 melts of about 100 atoms (starting temperature 4100 to 4400 K) at 90 to 97 K/ps, with its pressure corrected to DFT's, to 45% of their starting temperature, and then to 300 K in a few ps. VASP, in r²SCAN+rVV10 without spin, then relaxed each glass's atoms and volume at 0 K. Springs kept the hot anions from pairing. So fast a quench leaves more disorder than a real glass has, and the composition may really crystallise or unmix.", "cell": "Number 4 of 6. One cell's values scatter about the glass's.", "atoms_in_the_cell": {"Hf": 9, "O": 66, "Si": 11, "Zr": 13}, "structure": {"method": "A learned potential's quench, last relaxed in r²SCAN+rVV10 by our DFT code.", "cubic_cell_side_angstrom": 10.69, "positions_angstrom": {"Hf": [[3.28, 5.94, 10.68], [2.07, 5.6, 5.8], [1.59, 6.48, 2.82], [5.95, 3.72, 10.41], [10.65, 6.62, 10.05], [3.66, 8.77, 5.62], [6.77, 7.86, 6.29], [0.73, 3.14, 8.29], [9.55, 8.86, 1.42]], "O": [[3.09, 10.08, 3.86], [9.78, 0.08, 0.58], [1.24, 8.45, 2.59], [8.4, 1.74, 5.01], [1.59, 1.19, 8.27], [5.19, 3.25, 7.88], [1.35, 5.99, 0.81], [10.16, 10.64, 5.54], [6.77, 6.61, 2.14], [2.31, 7.61, 6.78], [4.96, 8.21, 6.93], [6.37, 6.29, 5.2], [9.69, 3.6, 1.29], [6.69, 1.34, 7.21], [9.09, 7.97, 6.04], [7.77, 3.9, 9.53], [10.68, 5.1, 2.99], [4.7, 5.25, 9.24], [0.86, 4.13, 6.39], [10.57, 2.67, 3.74], [8.23, 1.55, 2.22], [8.82, 6.69, 3.72], [8.14, 4.04, 3.83], [6.26, 7.17, 10.37], [9.52, 6.77, 1.12], [6.93, 6.47, 7.85], [3.75, 5.12, 6.67], [2.23, 10.08, 6.43], [0.53, 6.97, 4.94], [2.02, 9.32, 8.9], [10.52, 2.01, 9.81], [9.31, 5.43, 6.07], [2.02, 6.45, 9.13], [10.36, 4.82, 8.93], [2.87, 10.04, 1.27], [7.44, 9.91, 5.82], [2.33, 4.84, 4.01], [6.18, 0.57, 3.65], [7.08, 8.98, 8.47], [3.56, 7.85, 10.61], [7.65, 8.93, 0.92], [6.2, 1.81, 10.39], [5.58, 2.63, 5.21], [4.18, 0.5, 8.14], [9.76, 2.46, 7.16], [0.86, 0.34, 2.8], [5.11, 8.47, 1.81], [2.98, 1.82, 6.1], [1.69, 3.25, 1.87], [6.97, 3.86, 1.44], [10.09, 10.13, 7.98], [8.7, 6.84, 9.36], [3.31, 7.16, 4.43], [2.62, 3.78, 8.68], [4.14, 4.09, 0.62], [4.9, 10.54, 5.67], [5.29, 4.56, 3.38], [8.16, 0.78, 9.12], [0.22, 7.64, 8.06], [7.51, 3.79, 6.67], [4.45, 2.18, 2.82], [3.49, 6.1, 2.07], [5.78, 8.62, 4.41], [9.21, 9.5, 3.22], [0.16, 8.62, 10.51], [5.1, 9.99, 10.46]], "Si": [[6.49, 7.87, 1.15], [9.58, 6.73, 5.11], [6.23, 2.8, 6.68], [4.0, 4.37, 8.06], [2.82, 0.7, 7.31], [1.99, 9.92, 2.65], [4.09, 9.15, 0.66], [7.23, 7.51, 9.11], [0.22, 3.57, 2.39], [6.24, 10.15, 4.77], [1.84, 7.84, 8.34]], "Zr": [[8.68, 0.7, 6.99], [5.24, 6.51, 3.64], [6.73, 2.66, 3.26], [9.51, 3.48, 5.34], [9.64, 0.66, 3.58], [3.53, 3.91, 2.5], [8.46, 5.03, 8.08], [4.04, 1.24, 4.52], [8.72, 1.85, 0.14], [0.44, 10.56, 9.63], [6.02, 0.26, 9.02], [0.19, 9.04, 6.45], [8.54, 5.31, 2.25]]}}, "density": {"method": "The volume that VASP's r²SCAN+rVV10 gave after the learned potential's quench.", "known_error": "It was 4% from the measured density (root mean square) in 45 oxide glasses and dense films.", "g_per_cm3": 5.65}, "thermal_conductivity": {"method": "Calculated by the harmonic theory of Allen and Feldman, in r²SCAN+rVV10 without spin, by our plane-wave PAW DFT code. That relaxed the cell's atoms again at its volume, to 0.003 eV/Å, and found its force constants by perturbation theory, at 500 eV and Γ. They were interpolated to 4×4×4 wavevectors, with the long-ranged forces of the Born charges. A mode's diffusivity sums its couplings to the others by the heat flux, and we gave that sum's delta function a Gaussian's standard deviation of 1.3 meV, which is four spacings of the lower half of the modes. The modes have Bose–Einstein statistics, and the structure is frozen at every temperature. Anharmonicity, the long free paths of sound waves, any electrons' heat and a film's interfaces are left out.", "known_error": "It usually reads low, and it failed its check on films. For about 55 bulk oxide glasses at room temperature, it gave a median 0.8 of the measured value, and 0.65 to 1.1 for eight in ten. About a quarter of those were measured as diffusivities, which we multiplied by our own heat capacities. For 19 oxide and nitride films the median was 0.8 too, but that range was 0.5 to 1.6, and it predicted the changes between one laboratory's films no better than assuming none. In–Zn and In–Ga–Zn oxides read 0.45 to 0.75, and no oxide of Hf or Zr could be checked. Other temperatures are nearly unchecked, and the cold values can be much lower still, as Si₃N₄'s was at 100 K.", "at_300_k_w_per_m_k": 0.8, "along_x_y_and_z_at_300_k_w_per_m_k": [0.77, 0.8, 0.83], "by_temperature_w_per_m_k": {"100 K": 0.392, "150 K": 0.55, "200 K": 0.662, "250 K": 0.743, "300 K": 0.8, "400 K": 0.874, "500 K": 0.916, "600 K": 0.943}}, "dielectric_response": {"method": "Perturbation theory in r²SCAN+rVV10 by our DFT code, on a shifted 2×2×2 mesh, with the ions' part from the harmonic modes at Γ. One soft mode can dominate that part in a cell.", "known_error": "These weren't themselves checked against measurements. In 356 oxide cells both constants were a median 2% above those of a method in VASP, whose static constant erred by about 25% against measured oxides. That one was 1.6 to 1.8 times too high for five of nine films with much La or Zr, and only 0.4 to 0.6 of the four highest measured constants, those of Nb₂O₅, SrTa₂O₆, LaLuO₃ and a bismuth borate.", "electronic_dielectric_constant": 3.85, "static_dielectric_constant": 15.3, "mean_born_charges_e": {"Hf": 4.88, "O": -2.24, "Si": 3.49, "Zr": 5.04}}, "run_times": ["r²SCAN+rVV10 relaxation, perturbation theory with a field and Allen–Feldman sums in our DFT code (99 atoms): 576 s on 16 vCPUs (AMD EPYC)."]}